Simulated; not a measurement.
{"formula": "BaGaAlTe4", "space_group": "P4/nbm", "property": "point defect", "of": {"defect": "Si on Al's site"}, "method": {"name": "HSE06 supercell at one k-point, with the atoms held where r²SCAN+rVV10 left them after a search in PBEsol, and corrected for its size", "program": "VASP 6.6.1, with our DFT code for the band gap and the permittivities, our DFT code for the step to the valence-band top, and pydefect 0.10.1 for the correction", "known_error": "Twenty donors' levels were 0.13 eV from measured ones on average, but the eight deeper than 0.1 eV were 0.3 off and the worst 1.2. Any check of this hybrid's levels against measurement, here or in the notes, used r²SCAN's step from the supercell's highest filled level to the valence-band top. None was repeated with the hybrid's own step, which is used here. That step is calculated in our DFT code, and is taken to be the same in VASP."}, "notes": ["Charges from +1 to −1 were calculated, in a supercell of 56 atoms whose images lie 13.4 Å apart. There, at one mean-value k-point, away from Γ, VASP relaxed ten defect structures with PBEsol, and then, with r²SCAN+rVV10, the best at each charge that the defect held. A relaxation stops, often at its first step in the second functional, once it is predicted to gain under 4 meV more in the first or 8 meV in the second, and that gain is counted. One that runs out of steps may have up to 50 meV left. The size correction (after Kumagai and Oba) uses a static permittivity of 9.3 to 11.8 by axis.", "Only the nearest neighbours are listed, so longer bonds may be left out.", "The remaining notes are on the crystal's structure and ground state.", "The gap in r²SCAN+rVV10 is typically 20 to 30% too narrow, by our tests.", "With spin–orbit coupling a gap in r²SCAN+rVV10 is usually too narrow, so it needn't be nearer the real one than the gap without."], "structure": {"origin_choice": 2, "cell": {"a": 8.511, "c": 6.724}, "sites": [["Ba", "2a", 0.25, 0.25, 0], ["Ga", "2c", 0.75, 0.25, 0], ["Al", "2d", 0.75, 0.25, 0.5], ["Te", "8m", 0.0812, 0.9188, 0.2525]], "relaxed_in": "r²SCAN+rVV10", "starting_structure": "a calculated one, made by putting other elements into a structure from the Materials Project or the Crystallography Open Database and relaxing it with the learned potential PET-OMat"}, "values": {"host_band_gap_eV": 1.67, "stable_charges": [1, 0], "transition_levels": [{"charges": "+1/0", "above_valence_band_eV": 1.56, "below_conduction_band_eV": 0.11}]}, "ground_state": {"method": "r²SCAN+rVV10", "program": "our DFT code", "energy_above_hull_meV_per_atom": 0, "magnetic_order": "none"}, "notes_on_the_results": {"notes": ["VASP then ran HSE06 on three of the defect's structures and on the perfect cell, with the atoms held. Those are the states that were stable in r²SCAN or might become so, and the hybrid hasn't tested any other charge. The valence-band top is the perfect cell's highest level, moved by HSE06's own step from its k-point to the true top, and the gap of 1.7 eV is HSE06's by our DFT code. These values leave out spin–orbit coupling, which narrows the ground state's gap by 0.25 eV. The step from the perfect cell's highest filled level to the valence-band top is 0.20 eV, by two HSE06 runs in our DFT code on r²SCAN+rVV10's structures: the perfect supercell at its one k-point, and the crystal's own cell on a k-mesh. Having only one k-point shifts that level, usually downwards through the exact exchange, and counting the step from it cancels that error.", "As the Fermi level rises through the gap, the defect's charge goes from +1 to 0. (+1/0) lies 1.56 eV above the valence-band top and 0.11 eV below the conduction-band bottom. No negative state was found to be stable in the gap (though the crossing (0/−1) lies only 0.18 eV inside the conduction band).", "Counting from the valence-band top, the study from r²SCAN+rVV10's energies, in the same gap, has (+1/0) at 1.46 eV.", "At a charge of +1, it has 4 Te at 2.54 Å, where Al had 4 Te at 2.63 Å. At a charge of 0, with one unpaired electron and 61% of the atoms' spin on one Si and four Te, it has 4 Te at 2.59 Å, where Al had 4 Te at 2.63 Å.", "At a charge of −1 the extra electrons spread widely from each of the search's usual starting structures that settled in PBEsol, whose conduction band lies too low. So three distorted starting structures were relaxed again at a k-point where that band lies 0.26 eV higher. The lowest structure that kept those electrons localised was relaxed in r²SCAN+rVV10 at the usual k-point, and kept them there too."]}, "run_times": {"this_property": ["Our DFT code, r²SCAN single point, 2 runs (14 atoms): 13 s (24 k-points) and 21 s (72 k-points) on 4 vCPUs (AMD EPYC).", "Our DFT code, r²SCAN single point with band energies (14 atoms, 24 k-points, bands at 34 k-points): 16 s on 16 vCPUs (AMD EPYC).", "Our DFT code, r²SCAN single point with band energies, 2 runs (14 atoms, 24 k-points): 19 s (bands at 11 k-points) and 19 s (bands at 8 k-points) on 4 vCPUs (AMD EPYC).", "Our DFT code, HSE06 single point with band energies (14 atoms, 36 k-points, bands at 1 k-point): 3.0 min on 16 vCPUs (AMD EPYC).", "Our DFT code, r²SCAN single point with band energies (14 atoms, 54 k-points, bands at 4 k-points): 16 s on 4 vCPUs (AMD EPYC).", "Our DFT code, r²SCAN DFPT Γ-point phonons, permittivity and Born charges with their ground state (14 atoms, 54 k-points, further k-points of its own for the field's response): 78 s on 16 vCPUs (AMD EPYC).", "pydefect, finite-size charge corrections, 12 runs: 2 to 4 s each on 4 vCPUs, summing to 28 s.", "Our DFT code, HSE06 single point of the perfect supercell for the step to the valence-band top (56 atoms, 1 k-point): 42 s on 16 vCPUs (Intel Xeon).", "Our DFT code, HSE06 single point with band edges for the step to the valence-band top (14 atoms, 36 k-points): 47 s on 16 vCPUs (Intel Xeon).", "Its runs, timed or not, include those on the perfect crystal, and the semilocal search for the defect's structures."]}}